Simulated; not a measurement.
{"formula": "Ni4ZnGa3", "space_group": "P4/mmm", "property": "orbital make-up of the electronic states", "method": {"name": "r²SCAN, with Löwdin's projections of the states", "program": "our DFT code", "known_error": "In our tests on 61 crystals, our DFT code and VASP agreed within 0.05 eV on a centre and 1 point on a share nine times in ten, but another choice of orbitals often changes a share by 10 to 60% of itself, and typically moves a centre by 0.1 eV, or by 0.3 for an early metal's d and 0.7 for a metal's p."}, "notes": ["Our DFT code projects the states on free atoms' orbitals, made orthogonal by Löwdin's method, and our own script averages over energy, so counts and shares are approximate.", "A shell's centre is the mean energy of the middle 80% of its filled states, over all its element's atoms, and its marks are the means around their 10% and 90% points. Its count includes its share of the bonds, so a formally empty shell has one too.", "In our tests against measurement (in arXiv:1505.05245 and arXiv:2007.11150), r²SCAN put the d states of Zn and Cd 1.6 to 3.2 eV too high.", "Energies are from the Fermi level, and states are counted down to −12 eV, or −17 for Zn 3d, Ga 4s and Ga 4p. A shell may have gaps between its marks, so its centre is a mean and needn't be a level. Weight in a distant band can pull a mark far out, and the centre too.", "Densities of states are of both spins, and are converged to about 5%, except beside narrow peaks and in dips. Those at the Fermi level are averaged over about 0.1 eV, so beside a steep edge they take in its tail.", "The rest of the states lies in shells that aren't named, such as most elements' outer s, or in no orbital, as between the atoms. Most metals' empty p shells aren't projected on, so their neighbours' counts and shares take in part of that weight."], "values": {"filled_shells": {"Ni 3d": {"electrons_per_atom": 9.0, "centre_eV": -2.11, "lower_mark_eV": -3.8, "upper_mark_eV": -1.0}, "Zn 3d": {"electrons_per_atom": 9.9, "centre_eV": -7.68, "lower_mark_eV": -7.9, "upper_mark_eV": -7.0}, "Ga 4s": {"electrons_per_atom": 1.1, "centre_eV": -7.81, "lower_mark_eV": -10.8, "upper_mark_eV": -4.2}, "Ga 4p": {"electrons_per_atom": 2.6, "centre_eV": -4.62, "lower_mark_eV": -9.0, "upper_mark_eV": -1.3}}, "states_at_the_fermi_level_per_eV_per_atom": 0.47, "mean_states_per_eV_per_atom_in_ranges_from_the_fermi_level": {"−1.5 to 0 eV": 0.77, "−0.3 to 0 eV": 0.54, "0 to 0.3 eV": 0.41, "0 to 1.5 eV": 0.28}, "shares_at_the_fermi_level_percent": {"Ni 3d": 62, "Ga 4p": 23, "Ga 4s": 4, "the rest": 10}, "states_at_the_fermi_level_per_eV_per_atom_of_its_element": {"Ni 3d": 0.59, "Zn 3d": 0.013, "Ga 4s": 0.052, "Ga 4p": 0.29}}, "structure": {"cell": {"a": 4.056, "c": 5.753}, "sites": [["Ni", "4i", 0, 0.5, 0.2535], ["Zn", "1a", 0, 0, 0], ["Ga", "1b", 0, 0, 0.5], ["Ga", "1c", 0.5, 0.5, 0], ["Ga", "1d", 0.5, 0.5, 0.5]], "relaxed_in": "r²SCAN", "starting_structure": "a calculated one from the Alexandria database"}, "ground_state": {"method": "r²SCAN", "program": "our DFT code", "energy_above_hull_meV_per_atom": 23, "magnetic_order": "none"}, "notes_on_the_results": {"notes": ["Within 1.5 eV of the Fermi level the density of states, per eV and atom and averaged over about 0.1 eV, is highest (2.82) at the lower end of that range. Within 1.5 eV of the Fermi level it is lowest (0.18) at the upper end of that range."]}, "run_times": {"this_property": ["Our DFT code, r²SCAN single point with density of states (8 atoms, 486 k-points, 3,072-point k-mesh for the density of states): 49 s on 4 vCPUs (AMD EPYC)."]}}